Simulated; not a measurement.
{"material": "Cr(110) on SrVO₃(110) (cubic perovskite structure)", "family": "metal films on metallic oxides", "design": {"metal": "Cr(110)", "substrate": "SrVO3(110)"}, "interface": "Cr(110) on SrVO₃(110) (cubic perovskite structure)", "metal_structure": "bcc", "model": "A clean film on a clean face, at 0 K. It is strained to a common cell with at least six of its atoms to a layer, and never to a smaller one or a multiple of that, even where the two lattices match, so it usually meets the face at many different sites. The work of adhesion is the work to part them, or twice the metal's surface energy if that is less. The contact angle follows from it by the Young–Dupré equation.", "method": "r²SCAN+rVV10 with PAW at 450 eV, in our DFT code. The learned potential PET-MAD searched for the face's reconstruction and the film's placing, and DFT relaxed the lowest that it found, with the ceramic's lower half held and the film's outer layers rigid. There is no dipole correction. Each material's crystal and surface energy, and an insulator's band edges, were calculated once beforehand, and aren't among this design's timed runs.", "check_against_measurements": {"summary": "No measurement of wetting was found for these crystals, so the values are unchecked. On insulating oxides and halides, the same method's changes were 0.73 J/m² off, against 0.84 for predicting none.", "properties": {}}, "known_limit": "The work to part is the strained film's, while the metal's surface energy is the unstrained one. The contact angle, the cap on the work of adhesion and any interface energy therefore mix the two, and may be biased where the strain changes the film's area by over 5%, as it does in this cell. The size of that bias wasn't calculated. There is no Hubbard U, and no spin unless the metal is a magnet, so the oxide's metal ions at the cut face may be poorly described.", "warnings": ["This face is polar, so half of its outermost plane was moved to the slab's other side. A real one may be compensated otherwise.", "This method makes chromium far too magnetic, with 2.4 to 2.8 μB inside test films and a lattice constant of 2.945 Å in our DFT code, and 2.7 μB and 2.950 Å for the crystal in VASP, against a measured 0.62 μB and 2.884 Å (as quoted by Harris-Lee et al. 2021, arXiv:2103.02532). Held nonmagnetic, in cells of other strains, its surface energy was a quarter higher, and its work to part about 0.1 J/m² higher on three oxides and 1.0 higher on one nitride. So its values needn't be real chromium's.", "The pair was screened for reactions by a potential with no spin, which can miss this metal's."], "caution": "Some of these results are doubtful; see the notes after them.", "work_of_adhesion_J_per_m2": 2.65, "work_to_part_J_per_m2": 2.65, "work_to_part_before_sides_relax_J_per_m2": 4.74, "work_to_part_by_PET_MAD_J_per_m2": 2.22, "given_back_as_sides_relax_J_per_m2": {"film": 0.25, "ceramic": 1.85}, "contact_angle_degrees": 99, "metal_surface_energy_J_per_m2": 3.13, "ceramic_surface_energy_mean_of_both_faces_J_per_m2": 1.66, "first_layer_above_highest_ceramic_atom_angstrom": 1.23, "first_layer_to_nearest_ceramic_atom": {"Cr–O": {"least_angstrom": 1.87, "mean_angstrom": 2.1, "film_atoms": 22, "film_atoms_near_the_least": 20, "near_means_within_angstrom": 0.35}, "Cr–V": {"least_angstrom": 2.7, "mean_angstrom": 3.23, "film_atoms": 22, "film_atoms_near_the_least": 9, "near_means_within_angstrom": 0.35}, "Cr–Sr": {"least_angstrom": 3.06, "mean_angstrom": 3.48, "film_atoms": 22, "film_atoms_near_the_least": 9, "near_means_within_angstrom": 0.35}}, "in_the_top_angstrom_of_a_cell_of_the_bare_face": "1 O", "area_angstrom2": 123.7, "film_principal_strains": [-0.0426, -0.0426], "angle_as_laid_between_film_shortest_in_plane_bond_and_face_shortest_repeat_degrees": 44.7, "k_mesh": [3, 2, 1], "crystals": ["SrVO₃ is indexed in Pm-3m, with a = 3.818 Å, as DFT relaxed it. It started from the Crystallography Open Database's entry 1512117, which PET-MAD relaxed first."], "structure_relaxed_by_PET_MAD": {"cell_angstrom": [[-5.399, 7.636, 0.0], [-10.798, -7.636, 0.0], [0.0, 0.0, 28.933]], "elements": ["O", "O", "O", "O", "O", "O", "V", "V", "V", "V", "V", "V", "O", "O", "O", "O", "O", "O", "Sr", "Sr", "Sr", "Sr", "Sr", "Sr", "O", "O", "O", "O", "O", "O", "O", "O", "O", "O", "O", "O", "V", "V", "V", "V", "V", "V", "O", "O", "O", "O", "O", "O", "Sr", "Sr", "Sr", "Sr", "Sr", "Sr", "O", "O", "O", "O", "O", "O", "O", "O", "O", "O", "O", "O", "V", "V", "V", "V", "V", "V", "O", "O", "O", "O", "O", "O", "Sr", "Sr", "Sr", "Sr", "Sr", "Sr", "O", "O", "O", "O", "O", "O", "O", "O", "O", "O", "O", "O", "V", "V", "V", "V", "V", "V", "O", "O", "O", "O", "O", "O", "Sr", "Sr", "Sr", "Sr", "Sr", "Sr", "O", "O", "O", "O", "O", "O", "Cr", "Cr", "Cr", "Cr", "Cr", "Cr", "Cr", "Cr", "Cr", "Cr", "Cr", "Cr", "Cr", "Cr", "Cr", "Cr", "Cr", "Cr", "Cr", "Cr", "Cr", "Cr", "Cr", "Cr", "Cr", "Cr", "Cr", "Cr", "Cr", "Cr", "Cr", "Cr", "Cr", "Cr", "Cr", "Cr", "Cr", "Cr", "Cr", "Cr", "Cr", "Cr", "Cr", "Cr", "Cr", "Cr", "Cr", "Cr", "Cr", "Cr", "Cr", "Cr", "Cr", "Cr", "Cr", "Cr", "Cr", "Cr", "Cr", "Cr", "Cr", "Cr", "Cr", "Cr", "Cr", "Cr", "Cr", "Cr", "Cr", "Cr", "Cr", "Cr", "Cr", "Cr", "Cr", "Cr", "Cr", "Cr", "Cr", "Cr", "Cr", "Cr", "Cr", "Cr", "Cr", "Cr", "Cr", "Cr"], "positions_angstrom": [[-6.688, -1.908, 5.5], [-12.087, -1.908, 5.5], [-12.087, -5.726, 5.5], [-6.688, 1.91, 5.5], [-12.087, 1.91, 5.5], [-6.688, 5.728, 5.5], [-7.924, -1.9, 6.653], [-13.324, -1.9, 6.653], [-2.525, 1.918, 6.653], [-7.924, 1.918, 6.653], [-13.324, 1.918, 6.653], [-7.924, 5.735, 6.653], [-8.222, -3.819, 6.605], [-2.823, 3.816, 6.605], [-2.823, -0.001, 6.605], [-8.222, -0.001, 6.605], [-13.622, -0.001, 6.605], [-8.222, 3.816, 6.605], [-5.414, -3.814, 6.672], [-10.813, -3.814, 6.672], [-0.014, 0.004, 6.672], [-5.414, 0.004, 6.672], [-10.813, 0.004, 6.672], [-5.414, 3.822, 6.672], [-6.87, -1.909, 8.088], [-12.269, -1.909, 8.088], [-1.47, 1.909, 8.088], [-6.87, 1.909, 8.088], [-12.269, 1.909, 8.088], [-6.87, 5.727, 8.088], [-9.58, -1.909, 7.831], [-4.181, 5.727, 7.831], [-4.181, 1.909, 7.831], [-9.58, 1.909, 7.831], [-9.58, -5.727, 7.831], [-4.181, -1.909, 7.831], [-5.418, -1.91, 9.356], [-10.817, -1.91, 9.356], [-10.817, -5.728, 9.356], [-5.418, 1.908, 9.356], [-10.817, 1.908, 9.356], [-5.418, 5.726, 9.356], [-5.41, -3.817, 9.327], [-10.809, -3.817, 9.327], [-0.011, 0.0, 9.327], [-5.41, 0.0, 9.327], [-10.809, 0.0, 9.327], [-5.41, 3.818, 9.327], [-8.165, -3.818, 9.336], [-2.765, 3.818, 9.336], [-2.765, 0.0, 9.336], [-8.165, 0.0, 9.336], [-13.564, 0.0, 9.336], [-8.165, 3.818, 9.336], [-9.449, -1.909, 10.686], [-4.049, 5.727, 10.686], [-4.049, 1.909, 10.686], [-9.449, 1.909, 10.686], [-9.449, -5.727, 10.686], [-4.049, -1.909, 10.686], [-6.749, -1.909, 10.686], [-12.148, -1.909, 10.686], [-1.35, 1.909, 10.686], [-6.749, 1.909, 10.686], [-12.148, 1.909, 10.686], [-6.749, 5.727, 10.686], [-8.123, -1.896, 12.008], [-13.489, -1.911, 12.029], [-2.723, 1.899, 12.053], [-8.106, 1.91, 12.034], [-8.124, -5.711, 12.017], [-2.721, -1.925, 12.01], [-8.104, -3.804, 11.998], [-2.715, 3.806, 12.05], [-2.68, -0.011, 12.038], [-8.11, 0.006, 12.032], [-13.504, 0.007, 12.033], [-8.084, 3.812, 12.019], [-5.422, -3.801, 12.011], [-10.825, -3.838, 12.062], [-0.017, 0.028, 12.025], [-5.432, 0.001, 12.062], [-10.828, -0.003, 12.016], [-5.406, 3.778, 12.037], [-6.767, -1.883, 13.524], [-12.183, -1.925, 13.418], [-1.378, 1.878, 13.587], [-6.782, 1.886, 13.55], [-12.208, 1.977, 13.477], [-6.765, 5.66, 13.518], [-9.514, -1.917, 13.381], [-4.049, 5.739, 13.498], [-4.101, 1.874, 13.414], [-9.508, 1.966, 13.403], [-9.512, -5.72, 13.39], [-4.109, -1.928, 13.368], [-5.344, -1.9, 14.872], [-10.879, -1.856, 14.79], [-10.789, -5.733, 14.95], [-5.374, 1.857, 14.944], [-10.855, 1.886, 14.767], [-5.404, 5.698, 14.779], [-5.475, -3.782, 15.086], [-10.86, -3.795, 14.977], [-0.017, -0.069, 14.999], [-5.474, -0.039, 15.039], [-10.858, 0.024, 14.726], [-5.283, 3.806, 15.015], [-8.112, -3.728, 14.482], [-2.694, 3.803, 14.594], [-2.71, -0.05, 14.544], [-8.206, -0.027, 14.562], [-13.577, 0.104, 14.55], [-8.117, 3.748, 14.546], [-9.267, -2.085, 16.023], [-12.812, -1.614, 16.078], [-3.576, 1.741, 16.084], [-9.405, 1.864, 16.139], [-8.947, -5.388, 16.009], [-3.464, -1.994, 15.882], [-14.854, 1.081, 17.416], [-7.883, 8.195, 17.436], [-7.411, 5.293, 17.254], [-11.365, 4.341, 17.114], [-15.386, 3.753, 17.038], [-19.142, 3.073, 17.477], [-11.71, 7.27, 17.174], [-15.613, 6.498, 17.388], [-14.368, -1.776, 17.309], [-12.254, 10.015, 17.429], [-10.87, 1.593, 17.425], [-12.45, -0.158, 17.424], [-16.455, -0.594, 17.021], [-5.327, 4.201, 16.992], [-9.041, 3.288, 17.481], [-12.94, 2.596, 17.36], [-17.023, 2.124, 17.455], [-9.67, 6.178, 17.436], [-13.298, 5.549, 17.348], [-17.498, 4.838, 17.374], [-10.187, 9.067, 17.503], [-13.949, 8.342, 17.484], [-12.812, 1.345, 19.344], [-16.726, 0.653, 19.35], [-16.259, -2.094, 19.277], [-9.393, 4.832, 19.29], [-13.265, 4.115, 19.24], [-17.192, 3.457, 19.385], [-9.87, 7.61, 19.347], [-13.711, 6.898, 19.328], [-17.69, 6.211, 19.314], [-10.35, 10.421, 19.344], [-8.867, 2.06, 19.366], [-14.555, -0.389, 19.27], [-7.605, 6.591, 19.257], [-7.115, 3.845, 19.312], [-11.075, 3.086, 19.334], [-14.996, 2.396, 19.324], [-18.944, 1.721, 19.389], [-11.548, 5.859, 19.334], [-15.463, 5.161, 19.275], [-19.479, 4.497, 19.3], [-12.062, 8.63, 19.384], [-10.568, 0.298, 19.382], [-14.758, 1.008, 21.35], [-7.886, 7.95, 21.35], [-7.395, 5.173, 21.35], [-11.322, 4.479, 21.35], [-15.249, 3.785, 21.35], [-19.175, 3.091, 21.35], [-11.813, 7.256, 21.35], [-15.74, 6.562, 21.35], [-14.267, -1.768, 21.35], [-12.304, 10.032, 21.35], [-10.831, 1.703, 21.35], [-12.549, -0.033, 21.35], [-16.476, -0.727, 21.35], [-5.186, 4.132, 21.35], [-9.113, 3.438, 21.35], [-13.04, 2.744, 21.35], [-16.967, 2.05, 21.35], [-9.604, 6.215, 21.35], [-13.531, 5.52, 21.35], [-17.458, 4.826, 21.35], [-10.095, 8.991, 21.35], [-14.022, 8.297, 21.35], [-12.794, 1.356, 23.433], [-16.721, 0.662, 23.433], [-16.23, -2.115, 23.433], [-9.359, 4.826, 23.433], [-13.285, 4.132, 23.433], [-17.212, 3.438, 23.433], [-9.85, 7.603, 23.433], [-13.776, 6.909, 23.433], [-17.703, 6.215, 23.433], [-10.34, 10.38, 23.433], [-8.868, 2.05, 23.433], [-14.512, -0.38, 23.433], [-7.641, 6.562, 23.433], [-7.15, 3.785, 23.433], [-11.077, 3.091, 23.433], [-15.003, 2.397, 23.433], [-18.93, 1.703, 23.433], [-11.567, 5.868, 23.433], [-15.494, 5.173, 23.433], [-19.421, 4.479, 23.433], [-12.058, 8.644, 23.433], [-10.586, 0.314, 23.433]]}, "structure_relaxed_by_DFT": {"cell_angstrom": [[-5.399, 7.636, 0.0], [-10.798, -7.636, 0.0], [0.0, 0.0, 28.933]], "elements": ["O", "O", "O", "O", "O", "O", "V", "V", "V", "V", "V", "V", "O", "O", "O", "O", "O", "O", "Sr", "Sr", "Sr", "Sr", "Sr", "Sr", "O", "O", "O", "O", "O", "O", "O", "O", "O", "O", "O", "O", "V", "V", "V", "V", "V", "V", "O", "O", "O", "O", "O", "O", "Sr", "Sr", "Sr", "Sr", "Sr", "Sr", "O", "O", "O", "O", "O", "O", "O", "O", "O", "O", "O", "O", "V", "V", "V", "V", "V", "V", "O", "O", "O", "O", "O", "O", "Sr", "Sr", "Sr", "Sr", "Sr", "Sr", "O", "O", "O", "O", "O", "O", "O", "O", "O", "O", "O", "O", "V", "V", "V", "V", "V", "V", "O", "O", "O", "O", "O", "O", "Sr", "Sr", "Sr", "Sr", "Sr", "Sr", "O", "O", "O", "O", "O", "O", "Cr", "Cr", "Cr", "Cr", "Cr", "Cr", "Cr", "Cr", "Cr", "Cr", "Cr", "Cr", "Cr", "Cr", "Cr", "Cr", "Cr", "Cr", "Cr", "Cr", "Cr", "Cr", "Cr", "Cr", "Cr", "Cr", "Cr", "Cr", "Cr", "Cr", "Cr", "Cr", "Cr", "Cr", "Cr", "Cr", "Cr", "Cr", "Cr", "Cr", "Cr", "Cr", "Cr", "Cr", "Cr", "Cr", "Cr", "Cr", "Cr", "Cr", "Cr", "Cr", "Cr", "Cr", "Cr", "Cr", "Cr", "Cr", "Cr", "Cr", "Cr", "Cr", "Cr", "Cr", "Cr", "Cr", "Cr", "Cr", "Cr", "Cr", "Cr", "Cr", "Cr", "Cr", "Cr", "Cr", "Cr", "Cr", "Cr", "Cr", "Cr", "Cr", "Cr", "Cr", "Cr", "Cr", "Cr", "Cr"], "positions_angstrom": [[-6.688, -1.908, 5.5], [-12.087, -1.908, 5.5], [-12.087, -5.726, 5.5], [-6.688, 1.91, 5.5], [-12.087, 1.91, 5.5], [-6.688, 5.728, 5.5], [-7.924, -1.9, 6.653], [-13.324, -1.9, 6.653], [-2.525, 1.918, 6.653], [-7.924, 1.918, 6.653], [-13.324, 1.918, 6.653], [-7.924, 5.735, 6.653], [-8.222, -3.819, 6.605], [-2.823, 3.816, 6.605], [-2.823, -0.001, 6.605], [-8.222, -0.001, 6.605], [-13.622, -0.001, 6.605], [-8.222, 3.816, 6.605], [-5.414, -3.814, 6.672], [-10.813, -3.814, 6.672], [-0.014, 0.004, 6.672], [-5.414, 0.004, 6.672], [-10.813, 0.004, 6.672], [-5.414, 3.822, 6.672], [-6.87, -1.909, 8.088], [-12.269, -1.909, 8.088], [-1.47, 1.909, 8.088], [-6.87, 1.909, 8.088], [-12.269, 1.909, 8.088], [-6.87, 5.727, 8.088], [-9.58, -1.909, 7.831], [-4.181, 5.727, 7.831], [-4.181, 1.909, 7.831], [-9.58, 1.909, 7.831], [-9.58, -5.727, 7.831], [-4.181, -1.909, 7.831], [-5.418, -1.91, 9.356], [-10.817, -1.91, 9.356], [-10.817, -5.728, 9.356], [-5.418, 1.908, 9.356], [-10.817, 1.908, 9.356], [-5.418, 5.726, 9.356], [-5.41, -3.817, 9.327], [-10.809, -3.817, 9.327], [-0.011, 0.0, 9.327], [-5.41, 0.0, 9.327], [-10.809, 0.0, 9.327], [-5.41, 3.818, 9.327], [-8.165, -3.818, 9.336], [-2.765, 3.818, 9.336], [-2.765, 0.0, 9.336], [-8.165, 0.0, 9.336], [-13.564, 0.0, 9.336], [-8.165, 3.818, 9.336], [-9.449, -1.909, 10.686], [-4.049, 5.727, 10.686], [-4.049, 1.909, 10.686], [-9.449, 1.909, 10.686], [-9.449, -5.727, 10.686], [-4.049, -1.909, 10.686], [-6.749, -1.909, 10.686], [-12.148, -1.909, 10.686], [-1.35, 1.909, 10.686], [-6.749, 1.909, 10.686], [-12.148, 1.909, 10.686], [-6.749, 5.727, 10.686], [-8.087, -1.897, 11.998], [-13.498, -1.925, 12.02], [-2.674, 1.888, 12.041], [-8.087, 1.93, 12.023], [-8.092, -5.722, 12.001], [-2.668, -1.923, 11.988], [-8.1, -3.822, 12.001], [-2.711, 3.801, 12.064], [-2.668, -0.029, 12.06], [-8.111, 0.035, 12.049], [-13.478, -0.008, 12.041], [-8.079, 3.835, 12.037], [-5.416, -3.807, 11.968], [-10.784, -3.813, 12.039], [0.017, 0.005, 12.033], [-5.42, 0.008, 12.017], [-10.794, -0.009, 12.026], [-5.372, 3.772, 12.062], [-6.71, -1.868, 13.521], [-12.148, -1.97, 13.446], [-1.354, 1.872, 13.558], [-6.764, 1.897, 13.539], [-12.203, 1.98, 13.447], [-6.71, 5.669, 13.525], [-9.472, -1.92, 13.399], [-4.02, 5.731, 13.47], [-4.089, 1.811, 13.485], [-9.502, 2.039, 13.442], [-9.507, -5.749, 13.434], [-4.084, -1.898, 13.445], [-5.284, -1.899, 14.821], [-10.863, -1.881, 14.782], [-10.679, -5.711, 14.884], [-5.293, 1.848, 14.961], [-10.801, 1.904, 14.772], [-5.388, 5.694, 14.845], [-5.506, -3.733, 15.285], [-10.817, -3.824, 15.057], [0.046, -0.062, 15.162], [-5.624, -0.071, 15.326], [-10.84, 0.026, 14.756], [-5.218, 3.81, 15.148], [-8.067, -3.719, 14.494], [-2.648, 3.789, 14.621], [-2.63, -0.043, 14.59], [-8.173, -0.015, 14.562], [-13.501, 0.051, 14.556], [-8.048, 3.752, 14.579], [-9.284, -2.015, 16.129], [-12.722, -1.596, 16.208], [-3.528, 1.706, 16.225], [-9.437, 1.848, 16.255], [-8.861, -5.394, 16.1], [-3.422, -2.06, 16.047], [-14.833, 1.14, 17.557], [-7.878, 8.127, 17.601], [-7.361, 5.325, 17.412], [-11.336, 4.355, 17.232], [-15.274, 3.824, 17.114], [-19.147, 3.085, 17.631], [-11.714, 7.326, 17.239], [-15.64, 6.512, 17.559], [-14.312, -1.756, 17.452], [-12.232, 10.069, 17.634], [-10.844, 1.643, 17.608], [-12.478, -0.085, 17.596], [-16.465, -0.575, 17.157], [-5.234, 4.168, 17.14], [-9.028, 3.393, 17.546], [-12.947, 2.679, 17.508], [-16.985, 2.128, 17.701], [-9.647, 6.196, 17.603], [-13.334, 5.585, 17.507], [-17.479, 4.87, 17.626], [-10.156, 9.064, 17.665], [-13.901, 8.396, 17.605], [-12.789, 1.377, 19.647], [-16.706, 0.679, 19.654], [-16.229, -2.072, 19.557], [-9.344, 4.864, 19.615], [-13.26, 4.155, 19.561], [-17.193, 3.483, 19.695], [-9.853, 7.636, 19.66], [-13.724, 6.933, 19.626], [-17.688, 6.242, 19.666], [-10.336, 10.432, 19.66], [-8.841, 2.085, 19.675], [-14.527, -0.355, 19.6], [-7.613, 6.608, 19.601], [-7.117, 3.854, 19.619], [-11.062, 3.115, 19.613], [-14.978, 2.434, 19.642], [-18.932, 1.742, 19.71], [-11.543, 5.891, 19.629], [-15.456, 5.192, 19.621], [-19.449, 4.521, 19.631], [-12.038, 8.661, 19.679], [-10.554, 0.335, 19.663], [-14.743, 1.04, 21.756], [-7.871, 7.981, 21.756], [-7.38, 5.205, 21.756], [-11.307, 4.511, 21.756], [-15.234, 3.816, 21.756], [-19.16, 3.122, 21.756], [-11.798, 7.287, 21.756], [-15.724, 6.593, 21.756], [-14.252, -1.737, 21.756], [-12.289, 10.064, 21.756], [-10.816, 1.734, 21.756], [-12.534, -0.001, 21.756], [-16.461, -0.696, 21.756], [-5.171, 4.164, 21.756], [-9.098, 3.469, 21.756], [-13.025, 2.775, 21.756], [-16.952, 2.081, 21.756], [-9.589, 6.246, 21.756], [-13.516, 5.552, 21.756], [-17.442, 4.858, 21.756], [-10.08, 9.023, 21.756], [-14.006, 8.328, 21.756], [-12.779, 1.387, 23.838], [-16.706, 0.693, 23.838], [-16.215, -2.084, 23.838], [-9.344, 4.858, 23.838], [-13.27, 4.164, 23.838], [-17.197, 3.47, 23.838], [-9.834, 7.634, 23.838], [-13.761, 6.94, 23.838], [-17.688, 6.246, 23.838], [-10.325, 10.411, 23.838], [-8.853, 2.081, 23.838], [-14.497, -0.348, 23.838], [-7.626, 6.593, 23.838], [-7.135, 3.816, 23.838], [-11.062, 3.122, 23.838], [-14.988, 2.428, 23.838], [-18.915, 1.734, 23.838], [-11.552, 5.899, 23.838], [-15.479, 5.205, 23.838], [-19.406, 4.511, 23.838], [-12.043, 8.676, 23.838], [-10.571, 0.346, 23.838]]}, "notes_on_the_results": {"warnings": ["This interface has reacted: the film has pulled 3 O out of place, breaking each one's shortest bond to the ceramic. So these works are not those of an intact interface.", "Some of the ceramic's atoms have moments in the joined cell, so its bare slab was relaxed with spin too, from those moments. That lowered it by 0.37 J/m², with moments that ended at up to 0.91 μB. The work to part allows for this, though only roughly, since the two cells' moments needn't be arranged alike. The ceramic's surface energy doesn't.", "The ceramic's top, from which the height is taken, is at its highest O, and 0.27 Å above the bare face's. Of the atoms in its outer 1 Å, 9 of 11 O have risen by 0.12 to 0.52 Å and 1 of 1 V has sunk by 0.23 Å. The rest have kept their heights within 0.1 Å."]}, "run_times": ["search of a film's placings with PET-MAD (208 atoms): 181 s on 16 vCPUs (Intel Xeon).", "r²SCAN+rVV10 relaxation of a slab in our DFT code, 2 runs (120 to 208 atoms): 2,800 to 3,503 s each on 60 vCPUs (Intel Xeon).", "r²SCAN+rVV10 relaxation of a slab in our DFT code, 7 runs (88 to 120 atoms): 62 to 1,558 s each on 16 vCPUs (AMD EPYC, Intel Xeon)."]}